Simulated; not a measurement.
{"formula": "Sn3PS4F3", "space_group": "R3", "property": "band gap", "method": {"name": "HSE06, without phonons or spin–orbit coupling, but for the values that name the coupling", "program": "dft", "known_error": "In our tests on 150 semiconductors to which it gave 1 to 4 eV, HSE06 missed the measured gap by 0.3 eV on average, and was up to about 1 eV too narrow in ionic ones."}, "notes": ["HSE06's band edges were sought on its k-mesh, at points where the ground state's bands lie at or near their edges, and where its own levels pointed to a narrower gap. So a place that symmetry doesn't fix is usually taken from those bands, and is only rough.", "The change that spin–orbit coupling makes to the gap is from HSE06 made self-consistent with it.", "Coordinates of k are in the reciprocal axes of the conventional cell."], "caution": "The crystal's structure or ground state is in some doubt; see the notes after the results.", "values": {"band_gap_eV": 3.17, "gap_type": "indirect", "valence_top_at": "near k = (0, 0, 0.38)", "conduction_bottom_at": "zone-boundary point k = (0, 1, 0.5)", "least_direct_gap_eV": 3.42, "least_direct_gap_at": "near k = (0.06, 0, 0.46)", "band_gap_with_spin_orbit_eV": 3.14, "least_direct_gap_with_spin_orbit_eV": 3.37}, "structure": {"cell": {"a": 12.909, "c": 5.929}, "sites": [["Sn", "9b", 0.092, 0.5293, 0], ["P", "3a", 0, 0, 0.91], ["S", "3a", 0, 0, 0.5659], ["S", "9b", -0.1134, 0.8299, 1.0243], ["F", "9b", 0.099, 0.3897, 0.163]], "relaxed_in": "r²SCAN", "starting_structure": "a calculated one from the Open Quantum Materials Database"}, "ground_state": {"method": "r²SCAN", "program": "dft", "energy_above_hull_meV_per_atom": 49, "band_gap_eV": 2.57, "band_gap_with_spin_orbit_eV": 2.54, "magnetic_order": "none"}, "notes_on_the_results": {"notes": ["The remaining notes are on the crystal's structure and ground state.", "The crystal's relaxation moved far from the starting structure."]}, "run_times": {"this_property": ["HSE06 single point with band energies, 2 runs (11 atoms): 22 s (3×3×3 k-mesh, bands at 3 k-points) and 35 s (36 k-points, bands at 5 k-points) on 16 vCPUs (AMD EPYC).", "HSE06+SOC single point with band energies (11 atoms, 3×3×3 k-mesh, bands at 3 k-points): 3.5 min on 16 vCPUs (AMD EPYC).", "Together these used 71 vCPU-minutes."]}}